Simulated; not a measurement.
{"formula": "Zn2RhF8", "space_group": "C2/m", "property": "effective masses", "method": {"name": "r²SCAN without spin–orbit coupling or phonons, as the bare bands' conductivity masses, averaged over each edge's carriers at 300 K", "program": "The DFT code and BoltzTraP2 26.3.1", "known_error": "We have no test on magnets or on bands as narrow as its electrons' and holes', whose masses depend strongly on the functional, and whose real carriers often hop as small polarons."}, "notes": ["A carrier's mass is the harmonic mean over directions.", "The distance to the next band is the least at one k-point, among the states within 0.1 eV of the edge.", "A density-of-states mass is that of one band with both spins which would hold as many carriers.", "The moments are held in their order, which a real crystal may have lost at 300 K. Another order, even of nearly the same energy, can halve or double a heavy mass.", "Coordinates of k are in the reciprocal axes of the conventional cell.", "The remaining notes are on the crystal's structure and ground state.", "r²SCAN can choose the wrong magnetic order, or give one to a crystal that really has none."], "caution": "Some of these results are doubtful; see the notes after them.", "structure": {"cell": {"a": 9.241, "b": 6.808, "c": 4.186, "beta": 91.65}, "sites": [["Zn", "4i", 0.3786, 0, 0.2384], ["Rh", "2a", 0, 0, 0], ["F", "4i", 0.1723, 0, 0.281], ["F", "4i", 0.4051, 0, 0.7411], ["F", "8j", 0.0998, 0.2, 0.7765]], "relaxed_in": "r²SCAN", "starting_structure": "a calculated one from the Alexandria database"}, "values": {"electron_mass_mₑ": 22, "electron_masses_by_direction_mₑ": {"at 4° from [10−1]": 18, "at 28° from the normal to the ab plane": 23, "along b": 29}, "electron_density_of_states_mass_mₑ": 8.3, "effective_density_of_conduction_states_at_300_K_per_cm3": 6e+20, "conduction_bottom_at": "zone-boundary point k = (1, 0, 0)", "distance_to_the_next_conduction_band_of_its_spin_eV": 2.18, "distance_to_the_conduction_bottom_of_the_other_spin_eV": 1.86, "hole_mass_mₑ": 10, "hole_masses_by_direction_mₑ": {"at 19° from a": 9.0, "at 19° from the normal to the ab plane": 9.9, "along b": 13}, "hole_density_of_states_mass_mₑ": 5.2, "effective_density_of_valence_states_at_300_K_per_cm3": 3e+20, "valence_top_at": "zone-boundary point k = (1, 0, 0)", "distance_to_the_next_valence_band_of_its_spin_eV": 0.04, "distance_to_the_valence_top_of_the_other_spin_eV": 0.27}, "ground_state": {"method": "r²SCAN", "program": "dft", "energy_above_hull_meV_per_atom": 55, "magnetic_order": "ferromagnetic", "kind_of_order_is_decided_in_this_method": false}, "notes_on_the_results": {"notes": ["The gap of these bands, 0.41 eV, is well under HSE06's, 2.19, so their edges may be other states than the real ones, or have other shapes.", "The remaining notes are on the crystal's structure and ground state.", "The magnetic order is undecided, since the lowest states are too close to rank with confidence.", "The gap depends on the order: in r²SCAN and on the same k-points, another state, with opposed spins and no net moment, has a gap that is 0.06 eV wider.", "Without a U, the gap in r²SCAN of a compound with moments on an open d shell can be several times too narrow.", "The ground state leaves out spin–orbit coupling, which is strong on Rh, and can change or remove the moments, and with them the order and any gap."]}, "run_times": {"this_property": ["r²SCAN single point with band energies, 4 runs (11 atoms, 315 k-points, spin-polarised): from 23 s (bands at 211 k-points) to 32 s (bands at 320 k-points) on 16 vCPUs (AMD EPYC), summing to 1.7 min.", "BoltzTraP2, band interpolation and Boltzmann transport (11 atoms, 5 bands, 474 irreducible k-points): 6 s on 4 vCPUs (AMD EPYC).", "Together these used 28 vCPU-minutes."]}}